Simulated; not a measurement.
{"formula": "Pd3Al", "space_group": "I4/mcm", "property": "plasma frequency and Fermi velocity", "method": {"name": "r²SCAN", "program": "The DFT code and BoltzTraP2 26.3.1", "known_error": "In our tests on 28 metals, its plasma frequencies missed the measured ones by 13% in the median and were mostly too high, most of all in the magnets Fe and FeSn, at 1.7 and 2.6 times the measured."}, "notes": ["BoltzTraP2 interpolated the bands from 405 irreducible k-points. The sums over the Fermi surface are at 300 K, without spin–orbit coupling. The plasma frequency is Drude's, unscreened. All electrons are taken to have one mean free path λ, which isn't calculated. Correlations that make electrons heavier are left out."], "structure": {"cell": {"a": 5.369, "c": 8.079}, "sites": [["Pd", "4a", 0, 0, 0.25], ["Pd", "8h", 0.1971, 0.6971, 0], ["Al", "4b", 0, 0.5, 0.25]], "relaxed_in": "r²SCAN", "starting_structure": "a calculated one from the Alexandria database"}, "values": {"plasma_frequency_eV": 4.75, "rms_fermi_velocity_1e5_m_per_s": 5.67, "resistivity_times_mean_free_path_1e-16_ohm_m2": 12.9, "lowest_plasma_frequency_eV": 4.57, "highest_plasma_frequency_eV": 4.84, "resistivity_times_mean_free_path_along_best_axis_1e-16_ohm_m2": 12.0, "resistivity_times_mean_free_path_along_worst_axis_1e-16_ohm_m2": 15.2}, "ground_state": {"method": "r²SCAN", "program": "dft", "energy_above_hull_meV_per_atom": 12, "magnetic_order": "none"}, "notes_on_the_results": {"notes": ["The plasma frequency is 4.84 eV in the ab plane and 4.57 along c, with a root mean square of 4.75. On their own k-mesh, these sums have 0.39 states per eV and atom at the Fermi level.", "The resistivity times λ is 12.0 × 10⁻¹⁶ Ω m² in the ab plane and 15.2 along c, with a harmonic mean of 12.9."]}, "run_times": {"this_property": ["r²SCAN single point with band energies, 2 runs (8 atoms, 432 k-points): 13 s (bands at 66 k-points) and 18 s (bands at 163 k-points) on 4 vCPUs (AMD EPYC).", "r²SCAN single point with band energies, 3 runs (8 atoms, 432 k-points): from 9 s (bands at 405 k-points) to 11 s (bands at 320 k-points) on 16 vCPUs (AMD EPYC), summing to 30 s.", "BoltzTraP2, band interpolation and Boltzmann transport, 3 runs (8 atoms, 5 bands): from 6 s (66 irreducible k-points) to 12 s (405 irreducible k-points) on 4 vCPUs (AMD EPYC), summing to 25 s.", "Together these used 12 vCPU-minutes."]}}